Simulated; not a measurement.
{"formula": "Si2(CN2)N2", "space_group": "Aea2", "property": "electronic permittivity and Born charges", "method": {"name": "HSE06 perturbation theory, with the ions held, on the structure from r²SCAN", "program": "dft", "known_error": "In our tests of HSE06 on 19 crystals without moments, the electronic permittivity was typically 2% from the measured one, and at worst 35% too low."}, "notes": ["The indices and the reflectance, at normal incidence, hold well below the gap and above the vibrations, and the polarisability is by Clausius and Mossotti's relation. A single permittivity is a mean over directions, and the single index and the reflectance follow from the mean electronic permittivity. The principal indices are listed lowest first, and the birefringence is their spread.", "Tensors have x along a and y in the plane of a and b, and a Born tensor is that of the atom at its site's listed position, with a row for each direction of the field. An element's sites are numbered in the structure's order.", "The structure's stability wasn't tested in HSE06.", "The remaining notes are on the crystal's structure and ground state.", "The gap in r²SCAN is typically 20 to 30% too narrow, by our tests."], "caution": "The crystal's structure or ground state is in some doubt; see the notes after the results.", "values": {"electronic_permittivity": 3.28, "refractive_index": 1.81, "principal_refractive_indices": [1.668, 1.674, 2.061], "birefringence": 0.393, "reflectance_below_the_gap": 0.083, "electronic_polarisability_Å3_per_formula_unit": 9.51, "electronic_permittivity_tensor": [[2.78, 0, 0], [0, 4.25, 0], [0, 0, 2.8]], "born_charges_e": [{"site": "Si", "mean": 3.83, "tensor": [[3.39, 0.13, -0.17], [0.12, 4.68, -0.08], [-0.02, 0.08, 3.41]]}, {"site": "C", "mean": 2.17, "tensor": [[0.45, 1.07, 0], [0.72, 5.76, 0], [0, 0, 0.31]]}, {"site": "N1", "mean": -2.33, "tensor": [[-0.9, -0.87, 0.04], [-0.67, -5.29, 0.06], [0.02, 0.07, -0.78]]}, {"site": "N2", "mean": -2.59, "tensor": [[-2.71, 0.46, 0.15], [0.69, -2.26, 0.48], [0.14, 0.23, -2.78]]}]}, "structure": {"cell": {"a": 5.469, "b": 13.925, "c": 4.85}, "sites": [["Si", "8b", 0.0971, 0.2023, 0], ["C", "4a", 0, 0, 0.0488], ["N", "8b", 0.0289, 0.0856, 0.0552], ["N", "8b", 0.1257, 0.2281, 0.6544]], "relaxed_in": "r²SCAN", "starting_structure": "a calculated one from the Materials Project"}, "ground_state": {"method": "r²SCAN", "program": "dft", "energy_above_hull_meV_per_atom": 85, "magnetic_order": "none"}, "notes_on_the_results": {"notes": ["The remaining notes are on the crystal's structure and ground state.", "In a separate calculation of its elastic constants at 0 K, a strain lowered the structure's energy, so it came out mechanically unstable. These values are for it undistorted."]}, "run_times": {"this_property": ["HSE06 single point (14 atoms, 3×3×3 k-mesh): 11 s on 16 vCPUs (AMD EPYC).", "HSE06 DFPT permittivity and Born charges with their ground state (14 atoms, 3×3×3 k-mesh): 3.8 min on 16 vCPUs (AMD EPYC).", "HSE06 DFPT permittivity and Born charges with their ground state (14 atoms, 75 k-points, 144-point k-mesh for the field's response in a reduced basis, 3×3×3 k-mesh for the exact exchange in that response): 50 min on 32 vCPUs (AMD EPYC).", "Together these used 28 vCPU-hours."]}}